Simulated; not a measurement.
{"formula": "NdN", "space_group": "Fm-3m", "property": "a calculation that gave no result", "of": "an insulator's quasiparticle gap, as photoemission measures it", "method": {"name": "G₀W₀, starting from the crystal as relaxed in r²SCAN", "program": "dft", "settings": {"start": "r²SCAN"}, "in_general": "One step of many-body perturbation theory corrects a starting functional's band edges for screened exchange and correlation. Excitons, phonons and spin–orbit coupling, which usually lower absorption edges, are left out. Started from r²SCAN it averaged 0.1 eV above 24 simple solids' measured gaps, and started from HSE06 0.3, scattering by 0.2. From r²SCAN, shallow filled d levels left gaps too narrow, by 1.4 eV in CuCl and 0.5 in ZnO, probably partly because our basis is incomplete. The DFT code calculates the quasiparticle levels. Our own scripts extrapolate them in plane waves and k-points, interpolate the corrections onto the crystal's denser bands, and for heavy atoms may estimate spin–orbit coupling from its effect in r²SCAN.", "caveats": ["Our PAW files hold the 4f electrons of Nd in the core, as those of a trivalent ion, so its 4f moments and levels are left out unless a method treats that shell by name."]}, "notes": ["Its times may leave out other runs that it had begun."], "structure": {"cell": {"a": 5.156}, "sites": [["Nd", "4a", 0, 0, 0], ["N", "4b", 0.5, 0.5, 0.5]], "relaxed_in": "r²SCAN", "starting_structure": "a measured one from the Crystallography Open Database"}, "notes_on_the_results": {"notes": ["The basis couldn't be extrapolated, since the starting functional has too narrow a gap, or doesn't converge, on the coarser k-meshes to which we limit that step. It counts as no value, but on 1000 k-points and with nothing extrapolated, the start's gap was 0.12 eV, and G₀W₀'s was 0.05."]}, "run_times": {"this_calculation": ["G₀W₀@r²SCAN quasiparticle energies with their ground state, 2 runs (2 atoms, 86 bands, 100 eV screening cutoff): 3 s (4×4×4 k-mesh) and 5 s (128 k-points) on 4 vCPUs (AMD EPYC).", "G₀W₀@r²SCAN quasiparticle energies with their ground state, 2 runs (2 atoms, 86 bands, 100 eV screening cutoff): 7 s (8×8×8 k-mesh) and 12 s (10×10×10 k-mesh) on 4 vCPUs (AMD EPYC).", "r²SCAN ground state for G₀W₀, unfinished (2 atoms, 16 k-points): 1 s on 4 vCPUs (AMD EPYC).", "Together these used 1.9 vCPU-minutes."]}}